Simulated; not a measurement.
{"formula": "Ga2Te3", "space_group": "Cc", "property": "point defect", "of": {"defect": "Si on Ga's site", "site": ["Ga", "4a", 0.0283, 0.2497, 0.5032]}, "method": {"name": "r²SCAN+rVV10 supercell at one k-point, searched from several starting structures in PBEsol, corrected for its size, and set against HSE06's band edges", "program": "VASP 6.6.1, with our DFT code for the band edges and the permittivity, and pydefect 0.10.1 for the correction", "known_error": "Twenty donors' levels were 0.15 eV from measured ones on average, but the seven deeper than 0.1 eV were 0.4 off and the worst 1.4; formation energies were 0.5 eV off for Schottky and Frenkel pairs, nearly all in halides, and a like calculation of neutral oxygen vacancies was 0.8 eV off."}, "notes": ["Charges from +1 to −1 were calculated, in a supercell of 50 atoms whose images lie 11.7 Å apart. There, at one mean-value k-point, away from Γ, VASP relaxed 13 defect structures with PBEsol, and then, with r²SCAN+rVV10, the best at each charge that the defect held. A relaxation stops, often at its first step in the second functional, once it is predicted to gain under 4 meV more in the first or 8 meV in the second, and that gain is counted. One that runs out of steps may have up to 50 meV left. The size correction (after Kumagai and Oba) uses a static permittivity of 12.0 to 15.3 by axis. Of two sites it is on the one that is lowest at a charge of +1, by 0.03 eV in PBEsol. Its other charges were started only there, and on another site its levels may differ.", "Only the nearest neighbours are listed, so longer bonds may be left out.", "The remaining notes are on the crystal's structure and ground state.", "Without spin–orbit coupling, a narrow gap in r²SCAN+rVV10 of a compound of Sb, Te, Hg or Tl can be too wide as well as too narrow.", "With spin–orbit coupling a gap in r²SCAN+rVV10 is usually too narrow, so it needn't be nearer the real one than the gap without."], "structure": {"cell": {"a": 7.231, "b": 12.634, "c": 7.21, "beta": 108.83}, "sites": [["Ga", "4a", 0, 0.0866, 0], ["Ga", "4a", 0.0283, 0.2497, 0.5032], ["Te", "4a", 0.1275, 0.4176, 0.3581], ["Te", "4a", 0.1384, 0.2637, 0.8915], ["Te", "4a", 0.1697, 0.0772, 0.3873]], "relaxed_in": "r²SCAN+rVV10", "starting_structure": "a calculated one from the Materials Project"}, "values": {"host_band_gap_eV": 1.35, "stable_charges": [1, -1], "further_charges_may_be_stable": true, "transition_levels": [{"charges": "+1/-1", "above_valence_band_eV": 0.98, "below_conduction_band_eV": 0.36}], "formation_energy_with_fermi_level_at_valence_band_top_eV": {"+1": 0.14, "0": 1.19, "-1": 2.11}, "formation_energy_with_fermi_level_in_mid_gap_eV": 0.81, "growth_for_these_energies": {"favours_the_defect": "most", "chemical_potentials_from_elements_at_0_K_eV": {"Si": -0.16, "Ga": -0.88}, "in_equilibrium_with": ["solid Si₂Te₃ from our own calculations"]}, "capture_of_a_carrier": {"charge_before": -1, "captures": "hole", "zero_phonon_line_eV": 0.91, "relaxation_energy_eV": 0.67, "mean_phonon_energy_meV": null, "huang_rhys_factor": null, "classical_barrier_to_nonradiative_capture_eV": null, "emission_peak_if_radiative_eV": null, "emission_width_at_300_K_eV": null}}, "ground_state": {"method": "r²SCAN+rVV10", "program": "our DFT code", "energy_above_hull_meV_per_atom": 0, "magnetic_order": "none"}, "notes_on_the_results": {"notes": ["Aligned by the mean electrostatic potential, HSE06's valence-band top lies 0.21 eV below r²SCAN+rVV10's, and its conduction-band bottom 0.21 eV above r²SCAN+rVV10's, whose gap is 0.93 eV with the supercell's settings. These values leave out spin–orbit coupling, which narrows the ground state's gap by 0.16 eV. Unless it is said below, a deep level stays put while those edges move, so its depth changes by that edge's shift.", "The level (+1/−1) takes more than one electron at once, but there the charge 0 lies 0.07 eV higher, so near that a negative U isn't shown.", "At a charge of +1, it has 4 Te at 2.49 to 2.60 Å, where Ga had 4 Te at 2.57 to 2.68 Å. At a charge of −1, it has 3 Te at 2.58 to 2.67 Å and 2 Ga at 3.01 Å, where Ga had 4 Te at 2.57 to 2.68 Å (of which 1 Te is now 4.27 Å away), and lies 1.7 Å off the site.", "At a charge of −1 the defect can capture a hole from the valence-band top, which frees 0.91 eV. The atoms then rearrange, by 11.3 amu^½ Å in mass-weighted distance, and give 0.67 eV to phonons, so the emission peaks at 0.25 eV. Of that relaxation, 0.04 eV is the correction for the cell's size, mostly for the ions' polarisation beyond it. The motion and its forces are only those within the cell. An atom moves by 1.5 Å or more, so that distance is too long if a like site lies nearer. By the forces that set off that motion, the phonons' mean energy is 11 meV, and so the Huang–Rhys factor is 60. That makes the band 0.20 eV wide at half its height in the cold, and 0.44 eV at 300 K. The two states' parabolas cross 0.02 eV up, which is the classical barrier to capture without light. Any error in HSE06's gap passes into these energies. This capture is at the level (0/−1), 0.91 eV above the valence-band top and 0.43 eV below the conduction-band bottom. That isn't among the levels above, since the state at a charge of 0 misses being stable by 0.07 eV where it comes nearest. In that state, with one unpaired electron and 60% of the atoms' spin on one Si and two Te, it has 4 Te at 2.56 to 2.72 Å, where Ga had 4 Te at 2.57 to 2.68 Å. One pair of parabolas doesn't describe so long a move, so the phonons' energy, the Huang–Rhys factor and the barrier can't be trusted. By these energies so much of what the capture frees goes to phonons that it would hardly give light, so its peak and width are only for information. In our tests in GaN, this method's emission peaks were 0.15 to 0.9 eV too low."]}, "run_times": {"this_property": ["Our DFT code, r²SCAN single point, 2 runs (10 atoms): 14 s (36 k-points) and 27 s (5×5×5 k-mesh) on 4 vCPUs (AMD EPYC).", "Our DFT code, r²SCAN single point with band energies (10 atoms, 36 k-points, bands at 79 k-points): 18 s on 16 vCPUs (AMD EPYC).", "Our DFT code, r²SCAN single point with band energies, 3 runs (10 atoms): from 18 s (4×4×4 k-mesh, bands at 4 k-points) to 26 s (36 k-points, bands at 46 k-points) on 4 vCPUs (AMD EPYC), summing to 68 s.", "Our DFT code, HSE06 single point with band energies (10 atoms, 60 k-points, bands at 5 k-points): 5.0 min on 16 vCPUs (AMD EPYC).", "Our DFT code, r²SCAN DFPT Γ-point phonons, permittivity and Born charges with their ground state (10 atoms, 80 k-points, 6×6×6 k-mesh for the density and further k-points of its own for the field's response): 3.9 min on 16 vCPUs (AMD EPYC).", "pydefect, finite-size charge corrections, 13 runs: 2 to 3 s each on 4 vCPUs (AMD EPYC), summing to 37 s.", "Its runs, timed or not, include those on the perfect crystal, and any on an element, but not those behind its hull of competing phases."]}}